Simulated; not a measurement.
{"formula": "EuFeOSe", "space_group": "Cmc2_1", "property": "effective masses", "method": {"name": "r²SCAN without spin–orbit coupling or phonons, as the bare bands' conductivity masses, averaged over each edge's carriers at 300 K", "program": "The DFT code and BoltzTraP2 26.3.1", "known_error": "We have no test on magnets or on bands as narrow as its holes', whose masses depend strongly on the functional, and whose real carriers often hop as small polarons."}, "notes": ["A carrier's mass is the harmonic mean over directions.", "The distance to the next band is the least at one k-point, among the states within 0.1 eV of the edge.", "Spin–orbit coupling on its heavy atoms can change the masses markedly.", "The moments are held in their order, which a real crystal may have lost at 300 K. Another order, even of nearly the same energy, can halve or double a heavy mass.", "Values are capped at 50 mₑ. A heavier mass is only rough, and the interpolation's noise can make it far too light.", "r²SCAN puts europium's filled 4f states too high, so the holes here may be theirs where a real crystal's aren't.", "The remaining notes are on the crystal's structure and ground state.", "r²SCAN can make the volume of a compound of divalent Eu 5% too small.", "r²SCAN puts europium's filled 4f states too high, so the real gap may be much wider than r²SCAN's.", "r²SCAN can choose the wrong magnetic order, or give one to a crystal that really has none.", "r²SCAN puts the magnetic metals Cr, Fe and Co too low in energy beside many of their compounds, so this crystal's energy above the hull may be too high."], "caution": "Some of these results are doubtful; see the notes after them.", "values": {"electron_mass_mₑ": 1.5, "electron_masses_by_direction_mₑ": {"along c": 0.77, "along a": 1.5, "along b": 9.6}, "electron_density_of_states_mass_mₑ": 2.5, "effective_density_of_conduction_states_at_300_K_per_cm3": 9.7e+19, "distance_to_the_next_conduction_band_of_its_spin_eV": 0.0, "hole_mass_mₑ": 36, "hole_masses_by_direction_mₑ": {"along a": 14, "along c": "over 50", "along b": "over 50"}, "hole_density_of_states_mass_mₑ": 27, "effective_density_of_valence_states_at_300_K_per_cm3": 3.6e+21, "distance_to_the_next_valence_band_of_its_spin_eV": 0.0}, "structure": {"cell": {"a": 4.06, "b": 13.056, "c": 6.047}, "sites": [["Eu", "4a", 0, 0.1616, 0], ["Fe", "4a", 0, 0.4489, 0.1239], ["O", "4a", 0, 0.4334, 0.4377], ["Se", "4a", 0, 0.1554, 0.4996]], "relaxed_in": "r²SCAN", "starting_structure": "a calculated one from the Open Quantum Materials Database"}, "ground_state": {"method": "r²SCAN", "program": "dft", "energy_above_hull_meV_per_atom": 58, "magnetic_order": "antiferromagnetic"}, "notes_on_the_results": {"notes": ["Two bands of one spin meet at the conduction bottom, to within 5 meV.", "Holes: 14.1 mₑ along a, 79 along c and 1600 along b, with a harmonic mean of 35.7. Their density-of-states mass, with all bands and valleys, is 27.2 mₑ. At the edge's own wavevector, the next band of its spin lies 0.05 eV lower. Among the states within 0.1 eV of the edge, that vertical distance falls to zero.", "The gap of these bands, 0.28 eV, is well under HSE06's, 1.74, so their edges may be other states than the real ones, or have other shapes.", "The real crystal may be a metal, without these band edges.", "The magnetic cell is twice as large as the crystal's primitive cell. That folds the bands, so the next band can be the same one, brought from another wavevector.", "The remaining notes are on the crystal's structure and ground state.", "Another structure of this formula, one built by analogy with a form of EuCuOSe, in space group P4/nmm, lies 7 meV per atom below the crystal."]}, "run_times": {"this_property": ["r²SCAN single point with band energies, 6 runs (16 atoms, 120 k-points, spin-polarised): from 19 s (bands at 2 k-points) to 3.5 min (bands at 320 k-points) on 16 vCPUs (Intel Xeon), summing to 10 min.", "BoltzTraP2, band interpolation and Boltzmann transport (16 atoms, 36 bands, 206 irreducible k-points): 10 s on 4 vCPUs (AMD EPYC).", "Together these used 2.7 vCPU-hours."]}}